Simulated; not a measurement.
{"formula": "K2WO3S", "space_group": "C2/m", "property": "band gap", "method": {"name": "HSE06, without phonons or spin–orbit coupling, but for the values that name the coupling", "program": "dft"}, "notes": ["The change that spin–orbit coupling makes to the gap is from HSE06 made self-consistent with it.", "Coordinates of k are in the reciprocal axes of the conventional cell."], "values": {"band_gap_eV": 4.63, "gap_type": "direct", "valence_top_at": "zone-boundary point k = (1, 0, 0)", "conduction_bottom_at": "zone-boundary point k = (1, 0, 0)", "least_direct_gap_eV": 4.63, "band_gap_with_spin_orbit_eV": 4.58, "least_direct_gap_with_spin_orbit_eV": 4.58}, "structure": {"cell": {"a": 12.967, "b": 6.164, "c": 7.638, "beta": 109.44}, "sites": [["K", "4i", 0.0091, 0, 0.2977], ["K", "4i", 0.328, 0, 0.7652], ["W", "4i", 0.3492, 0, 0.2888], ["O", "4i", 0.4494, 0, 0.1795], ["O", "8j", 0.1347, 0.2656, 0.5706], ["S", "4i", 0.1799, 0, 0.0797]], "relaxed_in": "r²SCAN", "starting_structure": "a calculated one from the Materials Cloud three-dimensional crystals database, as copied in the data set Massive Atomic Diversity"}, "ground_state": {"method": "r²SCAN", "program": "dft", "energy_above_hull_meV_per_atom": 0, "band_gap_eV": 3.87, "band_gap_with_spin_orbit_eV": 3.81, "magnetic_order": "none"}, "notes_on_the_results": {"on_the_method": {"known_error": "In our tests on 35 oxides of early transition metals to which it gave over 4 eV, HSE06's gap was always wider than the measured one, mostly an edge of absorption, by 1.0 eV on average."}}, "run_times": {"this_property": ["HSE06 single point with band energies, 2 runs (14 atoms): 12 s (15 k-points, bands at 1 k-point) and 24 s (3×3×3 k-mesh, bands at 7 k-points) on 16 vCPUs (AMD EPYC).", "HSE06+SOC single point with band energies (14 atoms, 15 k-points, bands at 1 k-point): 84 s on 16 vCPUs (AMD EPYC).", "Together these used 32 vCPU-minutes."]}}